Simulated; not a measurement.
{"formula": "CsSm2CuSe4", "space_group": "Cmcm", "property": "refractive index and optical absorption", "method": {"name": "r²SCAN+rVV10 by independent particles, moved to HSE06's gap, without excitons, local fields, phonons or spin–orbit coupling", "program": "our DFT code"}, "notes": ["The 4f electrons of Sm are held in the core, so every transition from or to them is missing, and the real crystal can absorb light below these onsets.", "The onsets share the error of HSE06's gap. In our tests on 80 compounds of Cu or Ag, HSE06 missed the measured gap by 0.35 eV on average, and was usually too narrow.", "Coordinates of k are in the reciprocal axes of the conventional cell.", "The remaining notes are on the crystal's structure and ground state.", "Sm is calculated as trivalent, with its 4f electrons held in the core, so their moment and levels are left out. Its PAW file is pslibrary's, regenerated with an added f projector that was set by agreement with VASP.", "Sm's empty 4f level may really lie below the conduction band, and narrow the gap.", "r²SCAN+rVV10 puts Cu's and Ag's filled d levels too high, so such a compound's gap is typically 0.6 to 1.1 eV too narrow, and can close."], "caution": "Some of these results are doubtful; see the notes after them.", "values": {"refractive_index_at_long_wavelengths": 2.53, "electronic_permittivity": 6.41, "refractive_index_at_589_nm": 2.75, "refractive_index_at_589_nm_by_polarisation": {"along a": 2.76, "along b": 2.63, "along c": 2.84}, "birefringence_at_long_wavelengths": 0.128, "birefringence_at_589_nm": 0.215, "abbe_number": null, "onset_of_direct_absorption_at_1_per_μm_eV": 2.08, "onset_above_band_gap_eV": 0.46, "onset_of_direct_absorption_at_10_per_μm_eV": 3.17, "direct_absorption_at_589_nm_per_μm": 1.1, "efficiency_of_an_ideal_solar_cell_0.5_μm_thick_by_direct_absorption_percent": 14.6}, "structure": {"cell": {"a": 4.189, "b": 14.672, "c": 14.51}, "sites": [["Cs", "4c", 0, 0.1064, 0.25], ["Sm", "8f", 0, 0.3656, 0.0615], ["Cu", "4c", 0, 0.8341, 0.25], ["Se", "4a", 0, 0, 0], ["Se", "4c", 0, 0.4219, 0.25], ["Se", "8f", 0, 0.2599, 0.6099]], "relaxed_in": "r²SCAN+rVV10", "starting_structure": "a measured one from the Crystallography Open Database"}, "ground_state": {"method": "r²SCAN+rVV10", "program": "our DFT code", "energy_above_hull_meV_per_atom": 0, "magnetic_order_without_4f_moments": "none"}, "notes_on_the_results": {"notes": ["Every transition is moved up by 0.62 eV, which makes the least direct gap 1.73 eV, as in HSE06. The band gap in HSE06 is 1.62 eV, and without phonons nothing is absorbed between the two.", "The transition across r²SCAN+rVV10's least direct gap, at a point near k = (0, 1, 0.22), is weak: its Kane energy 2|p|²/m is 0.02 eV, as a mean over polarisations (0.00 along a, 0.04 along b and 0.01 along c). That is summed over the 2 transitions within about 0.03 eV of the lowest. The first transition at that point whose mean Kane energy is 1 eV or more lies 1.43 eV higher.", "Direct absorption that is under 1 per μm, but can still matter in a thick piece, begins at the least direct gap of 1.73 eV.", "Some polarisation reaches 1 per μm at 1.81 eV, but from 2.44 to 2.84 eV none does, and only at 2.99 eV do they all. By axis, it is first reached at 1.93 eV along a, 1.81 eV along b and 2.99 eV along c. In between, the strongest absorption falls back to 0.71 per μm, at 2.70 eV.", "Up to 9 eV, the mean ε₂, smoothed, has peaks of 0.25 at 2.1 eV, 8.7 at 3.7 eV, 7.0 at 6.0 eV and 7.1 at 7.7 eV.", "Light of 589 nm lies above the direct gap, so the index there is the real part of a complex one, which we haven't tested and which can change fast with the wavelength. The mean index rises by 0.1687 from 656 to 486 nm, for an Abbe number of 10.4, which doesn't count, since the crystal absorbs at or near those wavelengths.", "Sunlight (AM1.5G) offers 24.8 mA/cm² above the band gap of 1.62 eV, of which a film 500 nm thick on a mirror, with no reflection at its front, absorbs 12.1 by direct transitions. With only the radiative loss of a perfect absorber with that gap, a film's efficiency would be 14.6%.", "A weaker band lies below the main absorption, and the onset at 1 per μm may be either's."], "on_the_method": {"known_error": "We have no test with 4f electrons held in the core, and in our tests on 54 other crystals with direct gaps over 1.2 eV, it missed the refractive index measured below the gap by 3% on average."}}, "run_times": {"this_property": ["Our DFT code, HSE06 single point with band energies (16 atoms, 40 k-points, bands at 3 k-points): 4.4 min on 32 vCPUs (AMD EPYC).", "Our DFT code, r²SCAN+rVV10 single point with independent-particle optics (16 atoms, 80 k-points, 100 empty bands): 20 min on 4 vCPUs (AMD EPYC).", "Our DFT code, r²SCAN+rVV10 single point with independent-particle optics (16 atoms, 80 k-points, 1 k-point for the optics, 45 empty bands): 28 s on 16 vCPUs (AMD EPYC).", "Together these used 3.8 vCPU-hours."]}}